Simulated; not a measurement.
{"formula": "C12H8MnN4S2", "space_group": "C2/c", "property": "band gap", "method": {"name": "HSE06, without phonons or spin–orbit coupling", "program": "dft", "known_error": "In our tests on eight chalcogenides of divalent manganese, HSE06 missed the measured gap by 0.3 eV on average, and was about 1 eV too narrow in the one oxide."}, "notes": ["HSE06's band edges were sought on its k-mesh, at points where the ground state's bands lie at or near their edges, and where its own levels pointed to a narrower gap. So a place that symmetry doesn't fix is usually taken from those bands, and is only rough.", "Excitations within a partly filled d shell can absorb light far below this gap.", "Coordinates of k are in the reciprocal axes of the conventional cell.", "The remaining notes are on the crystal's structure and ground state.", "r²SCAN+rVV10 can choose the wrong magnetic order, or give one to a crystal that really has none."], "structure": {"cell": {"a": 7.519, "b": 15.917, "c": 10.505, "beta": 91.04}, "sites": [["Mn", "4e", 0, 0.0904, 0.25], ["C", "8f", 0.0844, 0.2316, 0.889], ["C", "8f", 0.0877, 0.2792, 0.2198], ["C", "8f", 0.1592, 0.1531, 0.8697], ["C", "8f", 0.1749, 0.3527, 0.1849], ["C", "8f", 0.1801, 0.3019, 0.8536], ["C", "8f", 0.2001, 0.0302, 0.551], ["N", "8f", 0.1492, 0.0143, 0.1321], ["N", "8f", 0.1602, 0.2031, 0.1995], ["H", "8f", 0.0454, 0.2384, 0.569], ["H", "8f", 0.0895, 0.0966, 0.8963], ["H", "8f", 0.1155, 0.4138, 0.1993], ["H", "8f", 0.1289, 0.3648, 0.868], ["S", "8f", 0.2345, 0.4072, 0.5607]], "relaxed_in": "r²SCAN+rVV10", "starting_structure": "a measured one from the Crystallography Open Database"}, "values": {"band_gap_eV": 3.06, "gap_type": "indirect, but nearly direct", "valence_top_at": "near k = (0.27, 0, −0.49)", "conduction_bottom_at": "zone-boundary point k = (0.5, 0.5, −0.5)", "least_direct_gap_eV": 3.07, "least_direct_gap_at": "zone-boundary point k = (0.5, 0.5, −0.5)"}, "ground_state": {"method": "r²SCAN+rVV10", "program": "dft", "energy_above_hull_meV_per_atom": 216, "band_gap_eV": 1.53, "magnetic_order": "antiferromagnetic"}, "notes_on_the_results": {"notes": ["At their nearest, the two edges' k-points lie 0.27 Å⁻¹ apart."]}, "run_times": {"this_property": ["HSE06 single point with band energies (54 atoms, 12 k-points, bands at 5 k-points, spin-polarised): 3.7 min on 16 vCPUs (AMD EPYC)."]}}